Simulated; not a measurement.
{"formula": "Sc2CrVO6", "space_group": "R3", "property": "magnetic ground state among collinear orders", "method": {"name": "r²SCAN+U (U = 1 eV on Cr and 1 eV on V)", "program": "dft", "known_error": "On oxides and halides with a U in our tests, it told rightly whether a magnet has a net moment or is an antiferromagnet in 158 of 184, missed measured ordered moments by 0.3 μB on average, and gave an order to 10 of 11 that really have none."}, "notes": ["The moments are spins alone, and a site's is that within a sphere whose radius is about 0.4 of its atom's shortest bond.", "In our tests on oxides, the gap in r²SCAN with a U missed measured ones by 0.5 eV on average, and was about as often too wide as too narrow."], "caution": "Some of these results are doubtful; see the notes after them.", "structure": {"cell": {"a": 5.179, "c": 13.836}, "sites": [["Sc", "3a", 0, 0, 0], ["Sc", "3a", 0, 0, 0.4997], ["Cr", "3a", 0, 0, 0.7069], ["V", "3a", 0, 0, 0.2096], ["O", "9b", 0.0454, 0.6911, 0.7779], ["O", "9b", 0.0473, 0.3572, 0.2791]], "relaxed_in": "r²SCAN+U (U = 1 eV on Cr and 1 eV on V)", "starting_structure": "a calculated one from the Alexandria database"}, "values": {"magnetic_order": "antiferromagnetic", "kind_of_order_is_decided_in_this_method": true, "net_moment_μB_per_formula_unit": 0.0, "site_moments_μB": {"Cr": [2.42, -2.42], "V": [1.5, -1.5]}, "list_of_orders": [{"order": "the ground state's order (spins opposed in all of the Cr–V pairs at 3.76 Å and none at 3.80 Å)", "energy_meV_per_magnetic_atom": -9.2}, {"order": "spins opposed in 2/3 of the Cr–V pairs at 3.76 Å and 1/3 at 3.80 Å", "energy_meV_per_magnetic_atom": -2.4}, {"order": "parallel spins", "energy_meV_per_magnetic_atom": 0}, {"order": "spins opposed in 1/3 of the Cr–V pairs at 3.76 Å and 1/3 at 3.80 Å", "energy_meV_per_magnetic_atom": 1.4}, {"order": "Cr opposed to V (spins opposed in all of the Cr–V pairs at 3.76 Å and all at 3.80 Å)", "energy_meV_per_magnetic_atom": 5.8}]}, "ground_state": {"method": "r²SCAN+U", "program": "dft", "energy_above_hull_meV_per_atom": 36}, "notes_on_the_results": {"notes": ["By their coarse meshes of k-points, the list's energies can be several meV off.", "Spins are opposed in all of the Cr–V pairs at 3.75 Å and in none at 3.80 Å. The spins form (001) layers 2.3 Å apart, two up and two down.", "This is the lowest state found from nine collinear starts. The list's distances and energies, per Cr or V atom, are from rougher runs with fewer k-points, on the structure relaxed from parallel spins. With the two compared states relaxed and with the full k-points, this state lies 9.7 meV per Cr or V atom below parallel spins. The list leaves out further states, from +3.6 up.", "The electrons with a U may settle in several states, and this is the lowest that a search found in this cell."]}}